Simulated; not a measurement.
{"formula": "Ca2YVO6", "space_group": "P2_1/c", "property": "band gap under pressure", "method": {"name": "r²SCAN, from cells of slightly less and more volume with the shape and atoms relaxed, at 0 K", "program": "dft", "known_error": "In our tests of r²SCAN on nine mostly stiff crystals without moments, the gap's dE/d ln V was on average 1.0 eV from the measured one and its dE/dP 7 meV per GPa, though a soft crystal's error per GPa can be many times that."}, "notes": ["The remaining notes are on the crystal's structure and ground state.", "In our tests on thirteen oxides of pentavalent V, the gap in r²SCAN was from 13% narrower than the measured one to 30% wider, and more often wider."], "structure": {"cell": {"a": 5.474, "b": 5.692, "c": 9.544, "beta": 124.45}, "sites": [["Ca", "4e", 0.264, 0.0557, 0.7481], ["Y", "2a", 0, 0, 0], ["V", "2d", 0.5, 0, 0.5], ["O", "4e", 0.1702, 0.0392, 0.2732], ["O", "4e", 0.2727, 0.6815, 0.05], ["O", "4e", 0.3837, 0.2238, 0.0601]], "relaxed_in": "r²SCAN", "starting_structure": "a guess, made by putting other elements into a known structure and scaling its cell"}, "values": {"gap_slope_with_pressure_meV_per_GPa": 8.7, "gap_slope_with_log_volume_eV": -1.37, "least_direct_gap_slope_with_log_volume_eV": -1.3, "hydrostatic_bulk_modulus_GPa": 157}, "ground_state": {"method": "r²SCAN", "program": "dft", "energy_above_hull_meV_per_atom": 111, "band_gap_eV": 2.09, "magnetic_order": "none"}, "notes_on_the_results": {"notes": ["With 2% less and more volume (steps of 0.02 in ln V), and the shape and atoms relaxed, the pressure changes by +3.28 and −3.02 GPa, which is a bulk modulus of 157 GPa. Each 1% of volume changes a by 0.35%, b by 0.28% and c by 0.34%, and the angles too.", "The r²SCAN gap changes by +27 meV when squeezed and by −28 meV when stretched, so dE/d ln V is −1.37 eV and dE/dP is 8.7 meV per GPa.", "The least direct gap changes by +26 meV when squeezed and by −26 meV when stretched, so its dE/d ln V is −1.30 eV and its dE/dP is 8.3 meV per GPa."]}, "run_times": {"this_property": ["r²SCAN relaxation in a fixed cell, 7 runs (20 atoms, 160 k-points): from 13 s (2 steps) to 22 s (4 steps) on 16 vCPUs (AMD EPYC), summing to 2.1 min.", "r²SCAN single point with band energies, 3 runs (20 atoms, 36 k-points): from 8 s (bands at 46 k-points) to 9 s (bands at 58 k-points) on 16 vCPUs (AMD EPYC), summing to 26 s.", "Together these used 40 vCPU-minutes."]}}